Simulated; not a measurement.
{"series": "AlN with n Ga on cation sites and n Gd on cation sites, in a cell of 48 formula units, stress-free", "what_changes": "the number n", "about": "These values are gathered from the members' own records, and the series may have further members that aren't given here. A pair of members is compared in the methods that have both. The methods disagree on it if two put it in opposite orders, each by more than any stated margin, and it's otherwise too close to tell if one is within that margin. Signs are counted likewise. A percentage is null where the mean size is within the margin. Agreement between methods doesn't show that they're right.", "quantities": [{"quantity": "the rock salt phase's energy over the wurtzite phase's, in meV per formula unit", "methods_and_checks": ["DFT, from structures that the learned potential PET-MAD proposed. Each semilocal functional has its own relaxations, and any other method is a single point on those of r²SCAN+rVV10. Rock salt's cations are always quasi-random. The nearest checks against measurements follow, for r²SCAN+rVV10. The dopant's share past which rock salt is lower than wurtzite, against where it first appears in films: 33% off on 4 values (mark 25%). This missed our marks. It's 49% against 35 to 40% in AlScN, 37% against 58% in ZnMgO, and 19% against 30% in AlCrN."], "members": [{"member": "n = 0 (Al48N48)", "r²SCAN+rVV10": 300.9, "r²SCAN": 342.2, "PBEsol": 208.7, "LDA": 194.0, "HSE06": 290.4, "RPA@r²SCAN": 313.4}, {"member": "n = 2 (Al44Ga2Gd2N48)", "r²SCAN+rVV10": 381.6, "r²SCAN": 423.8, "PBEsol": 283.0, "LDA": 274.0, "HSE06": 375.6}, {"member": "n = 4 (Al40Ga4Gd4N48)", "r²SCAN+rVV10": 422.2, "r²SCAN": 465.0, "PBEsol": 322.6, "LDA": 317.1, "HSE06": 421.6}, {"member": "n = 6 (Al36Ga6Gd6N48)", "r²SCAN+rVV10": 443.0, "r²SCAN": 485.7, "PBEsol": 346.5, "LDA": 343.5, "HSE06": 448.1}, {"member": "n = 8 (Al32Ga8Gd8N48)", "r²SCAN+rVV10": 450.1, "r²SCAN": 490.4, "PBEsol": 357.2, "LDA": 355.6, "HSE06": 461.8}], "agreement": {"margin": 2.0, "all methods": {"on_each_member's_sign": {"agree": 5, "disagree": 0}, "on_each_pair's_order": {"agree": 10, "disagree": 0}}, "r²SCAN against r²SCAN+rVV10": {"on_each_member's_sign": {"agree": 5, "disagree": 0}, "on_each_pair's_order": {"agree": 10, "disagree": 0}, "mean_difference": 41.9, "mean_absolute_difference_as_percent_of_the_mean_size": 10.5, "mean_absolute_difference_in_changes_between_members_as_percent_of_their_mean_size": 1.8}, "PBEsol against r²SCAN+rVV10": {"on_each_member's_sign": {"agree": 5, "disagree": 0}, "on_each_pair's_order": {"agree": 10, "disagree": 0}, "mean_difference": -96.0, "mean_absolute_difference_as_percent_of_the_mean_size": 24.0, "mean_absolute_difference_in_changes_between_members_as_percent_of_their_mean_size": 5.7}, "LDA against r²SCAN+rVV10": {"on_each_member's_sign": {"agree": 5, "disagree": 0}, "on_each_pair's_order": {"agree": 10, "disagree": 0}, "mean_difference": -103.0, "mean_absolute_difference_as_percent_of_the_mean_size": 25.7, "mean_absolute_difference_in_changes_between_members_as_percent_of_their_mean_size": 9.3}, "HSE06 against r²SCAN+rVV10": {"on_each_member's_sign": {"agree": 5, "disagree": 0}, "on_each_pair's_order": {"agree": 10, "disagree": 0}, "mean_difference": -0.06, "mean_absolute_difference_as_percent_of_the_mean_size": 1.7, "mean_absolute_difference_in_changes_between_members_as_percent_of_their_mean_size": 15.4}}}, {"quantity": "the wurtzite phase's gap, in eV", "methods_and_checks": ["DFT, from structures that the learned potential PET-MAD proposed. Each semilocal functional has its own relaxations, and any other method is a single point on those of r²SCAN+rVV10. The gap counts a defect's level. The nearest checks against measurements follow. The HSE06 gap, against AlScN, AlBN, AlYN and ZnMgO films: 12% off on 13 values (mark 10%); the changes are 39% off; 7 of 8 go the right way. This missed our marks."], "members": [{"member": "n = 0 (Al48N48)", "r²SCAN+rVV10": 4.89, "r²SCAN": 4.9, "PBEsol": 4.11, "LDA": 4.42, "HSE06": 5.63, "G₀W₀@r²SCAN": 6.42}, {"member": "n = 2 (Al44Ga2Gd2N48)", "r²SCAN+rVV10": 4.37, "r²SCAN": 4.39, "PBEsol": 3.67, "LDA": 3.93, "HSE06": 5.15}, {"member": "n = 4 (Al40Ga4Gd4N48)", "r²SCAN+rVV10": 3.76, "r²SCAN": 3.77, "PBEsol": 3.11, "LDA": 3.33, "HSE06": 4.53}, {"member": "n = 6 (Al36Ga6Gd6N48)", "r²SCAN+rVV10": 3.52, "r²SCAN": 3.54, "PBEsol": 2.93, "LDA": 3.13, "HSE06": 4.3}, {"member": "n = 8 (Al32Ga8Gd8N48)", "r²SCAN+rVV10": 3.2, "r²SCAN": 3.22, "PBEsol": 2.64, "LDA": 2.82, "HSE06": 3.96}], "agreement": {"margin": 0.03, "all methods": {"on_each_member's_sign": {"agree": 5, "disagree": 0}, "on_each_pair's_order": {"agree": 10, "disagree": 0}}, "r²SCAN against r²SCAN+rVV10": {"on_each_member's_sign": {"agree": 5, "disagree": 0}, "on_each_pair's_order": {"agree": 10, "disagree": 0}, "mean_difference": 0.016, "mean_absolute_difference_as_percent_of_the_mean_size": 0.4, "mean_absolute_difference_in_changes_between_members_as_percent_of_their_mean_size": 0.7}, "PBEsol against r²SCAN+rVV10": {"on_each_member's_sign": {"agree": 5, "disagree": 0}, "on_each_pair's_order": {"agree": 10, "disagree": 0}, "mean_difference": -0.656, "mean_absolute_difference_as_percent_of_the_mean_size": 16.6, "mean_absolute_difference_in_changes_between_members_as_percent_of_their_mean_size": 13.0}, "LDA against r²SCAN+rVV10": {"on_each_member's_sign": {"agree": 5, "disagree": 0}, "on_each_pair's_order": {"agree": 10, "disagree": 0}, "mean_difference": -0.422, "mean_absolute_difference_as_percent_of_the_mean_size": 10.7, "mean_absolute_difference_in_changes_between_members_as_percent_of_their_mean_size": 5.4}, "HSE06 against r²SCAN+rVV10": {"on_each_member's_sign": {"agree": 5, "disagree": 0}, "on_each_pair's_order": {"agree": 10, "disagree": 0}, "mean_difference": 0.766, "mean_absolute_difference_as_percent_of_the_mean_size": 19.4, "mean_absolute_difference_in_changes_between_members_as_percent_of_their_mean_size": 2.4}}}, {"quantity": "the barrier to uniform reversal by the layered hexagonal structure, in meV per formula unit", "methods_and_checks": ["DFT, from structures that the learned potential PET-MAD proposed. Each semilocal functional has its own relaxations, and any other method is a single point on those of r²SCAN+rVV10. A barrier is its top over the starting state, so it leaves out the larger climb from any lower structure on the way. Barriers have no measured values. The nearest checks against measurements follow, for r²SCAN+rVV10. The steepest slope of a uniform reversal's energy against its polarisation, in stress-free cells, against alloy films' coercive fields: 4.0 times as large on 9 values (mark 50%). This missed our marks. In clamped AlScN it's 6 times. Films switch by nuclei and moving walls. That slope's relative changes, against those of coercive fields: the changes are 39% off; 12 of 14 go the right way. This met our marks."], "members": [{"member": "n = 0 (Al48N48)", "r²SCAN+rVV10": 226.2, "r²SCAN": 234.8, "PBEsol": 194.5, "LDA": 194.1, "HSE06": 223.6, "RPA@r²SCAN": 243.0}, {"member": "n = 2 (Al44Ga2Gd2N48)", "r²SCAN+rVV10": 246.9, "r²SCAN": 256.2, "PBEsol": 209.4, "LDA": 209.8, "HSE06": 244.0}, {"member": "n = 4 (Al40Ga4Gd4N48)", "r²SCAN+rVV10": 264.4, "r²SCAN": 273.7, "PBEsol": 223.7, "LDA": 225.2, "HSE06": 261.2}, {"member": "n = 6 (Al36Ga6Gd6N48)", "r²SCAN+rVV10": 266.3, "r²SCAN": 275.2, "PBEsol": 224.2, "LDA": 226.5, "HSE06": 263.4}, {"member": "n = 8 (Al32Ga8Gd8N48)", "r²SCAN+rVV10": 290.8, "r²SCAN": 298.8, "PBEsol": 245.9, "LDA": 249.8, "HSE06": 288.4}], "agreement": {"margin": 2.0, "all methods": {"on_each_member's_sign": {"agree": 5, "disagree": 0}, "on_each_pair's_order": {"agree": 9, "disagree": 0, "too_close_to_tell": 1}}, "r²SCAN against r²SCAN+rVV10": {"on_each_member's_sign": {"agree": 5, "disagree": 0}, "on_each_pair's_order": {"agree": 9, "disagree": 0, "too_close_to_tell": 1}, "mean_difference": 8.82, "mean_absolute_difference_as_percent_of_the_mean_size": 3.4, "mean_absolute_difference_in_changes_between_members_as_percent_of_their_mean_size": 2.2}, "PBEsol against r²SCAN+rVV10": {"on_each_member's_sign": {"agree": 5, "disagree": 0}, "on_each_pair's_order": {"agree": 9, "disagree": 0, "too_close_to_tell": 1}, "mean_difference": -39.4, "mean_absolute_difference_as_percent_of_the_mean_size": 15.2, "mean_absolute_difference_in_changes_between_members_as_percent_of_their_mean_size": 20.9}, "LDA against r²SCAN+rVV10": {"on_each_member's_sign": {"agree": 5, "disagree": 0}, "on_each_pair's_order": {"agree": 9, "disagree": 0, "too_close_to_tell": 1}, "mean_difference": -37.8, "mean_absolute_difference_as_percent_of_the_mean_size": 14.6, "mean_absolute_difference_in_changes_between_members_as_percent_of_their_mean_size": 13.8}, "HSE06 against r²SCAN+rVV10": {"on_each_member's_sign": {"agree": 5, "disagree": 0}, "on_each_pair's_order": {"agree": 9, "disagree": 0, "too_close_to_tell": 1}, "mean_difference": -2.8, "mean_absolute_difference_as_percent_of_the_mean_size": 1.1, "mean_absolute_difference_in_changes_between_members_as_percent_of_their_mean_size": 1.3}}}, {"quantity": "the barrier on the lowest free path found, in meV per formula unit", "methods_and_checks": ["DFT, from structures that the learned potential PET-MAD proposed. Each semilocal functional has its own relaxations, and any other method is a single point on those of r²SCAN+rVV10. A barrier is its top over the starting state, so it leaves out the larger climb from any lower structure on the way. On a free path the rows of atoms needn't reverse in step, so its barrier depends on the cell's size. The main method is r²SCAN+rVV10. The other methods have only the saddle that is highest in the main one. Barriers have no measured values. The nearest checks against measurements follow, for r²SCAN+rVV10. The steepest slope of a uniform reversal's energy against its polarisation, in stress-free cells, against alloy films' coercive fields: 4.0 times as large on 9 values (mark 50%). This missed our marks. In clamped AlScN it's 6 times. Films switch by nuclei and moving walls. That slope's relative changes, against those of coercive fields: the changes are 39% off; 12 of 14 go the right way. This met our marks."], "members": [{"member": "n = 0 (Al48N48)", "r²SCAN+rVV10": 95.0, "r²SCAN": 91.4, "PBEsol": 92.5, "LDA": 96.0, "HSE06": 92.0}, {"member": "n = 2 (Al44Ga2Gd2N48)", "r²SCAN+rVV10": 87.2, "r²SCAN": 83.6, "PBEsol": 84.9, "LDA": 88.4, "HSE06": 83.3}, {"member": "n = 4 (Al40Ga4Gd4N48)", "r²SCAN+rVV10": 78.1, "r²SCAN": 74.1, "PBEsol": 76.7, "LDA": 80.2, "HSE06": 73.6}, {"member": "n = 6 (Al36Ga6Gd6N48)", "r²SCAN+rVV10": 69.1, "r²SCAN": 64.1, "PBEsol": 69.0, "LDA": 73.3, "HSE06": 62.7}, {"member": "n = 8 (Al32Ga8Gd8N48)", "r²SCAN+rVV10": 69.4, "r²SCAN": 65.6, "PBEsol": 66.1, "LDA": 69.9, "HSE06": 63.0}], "agreement": {"margin": 2.0, "all methods": {"on_each_member's_sign": {"agree": 5, "disagree": 0}, "on_each_pair's_order": {"agree": 9, "disagree": 0, "too_close_to_tell": 1}}, "r²SCAN against r²SCAN+rVV10": {"on_each_member's_sign": {"agree": 5, "disagree": 0}, "on_each_pair's_order": {"agree": 9, "disagree": 0, "too_close_to_tell": 1}, "mean_difference": -4.0, "mean_absolute_difference_as_percent_of_the_mean_size": 5.0, "mean_absolute_difference_in_changes_between_members_as_percent_of_their_mean_size": 4.6}, "PBEsol against r²SCAN+rVV10": {"on_each_member's_sign": {"agree": 5, "disagree": 0}, "on_each_pair's_order": {"agree": 9, "disagree": 0, "too_close_to_tell": 1}, "mean_difference": -1.92, "mean_absolute_difference_as_percent_of_the_mean_size": 2.4, "mean_absolute_difference_in_changes_between_members_as_percent_of_their_mean_size": 10.8}, "LDA against r²SCAN+rVV10": {"on_each_member's_sign": {"agree": 5, "disagree": 0}, "on_each_pair's_order": {"agree": 9, "disagree": 0, "too_close_to_tell": 1}, "mean_difference": 1.8, "mean_absolute_difference_as_percent_of_the_mean_size": 2.3, "mean_absolute_difference_in_changes_between_members_as_percent_of_their_mean_size": 12.2}, "HSE06 against r²SCAN+rVV10": {"on_each_member's_sign": {"agree": 5, "disagree": 0}, "on_each_pair's_order": {"agree": 9, "disagree": 0, "too_close_to_tell": 1}, "mean_difference": -4.84, "mean_absolute_difference_as_percent_of_the_mean_size": 6.1, "mean_absolute_difference_in_changes_between_members_as_percent_of_their_mean_size": 13.4}}}, {"quantity": "the polarisation that reverses by the layered hexagonal structure, in μC/cm²", "methods_and_checks": ["DFT, from structures that the learned potential PET-MAD proposed. Each semilocal functional has its own relaxations, and any other method is a single point on those of r²SCAN+rVV10. The nearest checks against measurements follow, for r²SCAN+rVV10. The polarisation, against the remanent one of AlScN, AlBN, AlYN, AlGdN, GaScN and ZnMgO films: 7% off on 15 values (mark 10%); the changes are 37% off; 6 of 6 go the right way. This met our marks."], "members": [{"member": "n = 0 (Al48N48)", "r²SCAN+rVV10": 135.0, "r²SCAN": 134.7, "PBEsol": 133.8, "LDA": 136.0}, {"member": "n = 2 (Al44Ga2Gd2N48)", "r²SCAN+rVV10": 131.5, "r²SCAN": 131.3, "PBEsol": 130.5, "LDA": 132.6}, {"member": "n = 4 (Al40Ga4Gd4N48)", "r²SCAN+rVV10": 128.4, "r²SCAN": 128.1, "PBEsol": 127.4, "LDA": 129.5}, {"member": "n = 6 (Al36Ga6Gd6N48)", "r²SCAN+rVV10": 125.6, "r²SCAN": 125.3, "PBEsol": 124.7, "LDA": 126.7}, {"member": "n = 8 (Al32Ga8Gd8N48)", "r²SCAN+rVV10": 121.4, "r²SCAN": 121.1, "PBEsol": 120.5, "LDA": 122.5}], "agreement": {"margin": 0.3, "all methods": {"on_each_member's_sign": {"agree": 5, "disagree": 0}, "on_each_pair's_order": {"agree": 10, "disagree": 0}}, "r²SCAN against r²SCAN+rVV10": {"on_each_member's_sign": {"agree": 5, "disagree": 0}, "on_each_pair's_order": {"agree": 10, "disagree": 0}, "mean_difference": -0.28, "mean_absolute_difference_as_percent_of_the_mean_size": 0.2, "mean_absolute_difference_in_changes_between_members_as_percent_of_their_mean_size": 0.6}, "PBEsol against r²SCAN+rVV10": {"on_each_member's_sign": {"agree": 5, "disagree": 0}, "on_each_pair's_order": {"agree": 10, "disagree": 0}, "mean_difference": -1.0, "mean_absolute_difference_as_percent_of_the_mean_size": 0.8, "mean_absolute_difference_in_changes_between_members_as_percent_of_their_mean_size": 2.1}, "LDA against r²SCAN+rVV10": {"on_each_member's_sign": {"agree": 5, "disagree": 0}, "on_each_pair's_order": {"agree": 10, "disagree": 0}, "mean_difference": 1.08, "mean_absolute_difference_as_percent_of_the_mean_size": 0.8, "mean_absolute_difference_in_changes_between_members_as_percent_of_their_mean_size": 0.6}}}]}